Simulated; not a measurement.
{"formula": "K2MnZr2S6", "space_group": "C2/m", "property": "effective masses", "method": {"name": "r²SCAN+rVV10 without spin–orbit coupling or phonons, as the bare bands' conductivity masses, averaged over each edge's carriers at 300 K", "program": "The DFT code and BoltzTraP2 26.3.1", "known_error": "We have no test on magnets or on bands as narrow as its holes', whose masses depend strongly on the functional, and whose real carriers often hop as small polarons."}, "notes": ["A carrier's mass is the harmonic mean over directions.", "The distance to the next band is the least at one k-point, among the states within 0.1 eV of the edge.", "The masses are averaged over magnetic domains.", "The moments are held in their order, which a real crystal may have lost at 300 K. Another order, even of nearly the same energy, can halve or double a heavy mass.", "Values are capped at 50 mₑ. A heavier mass is only rough, and the interpolation's noise can make it far too light.", "The remaining notes are on the crystal's structure and ground state.", "Without a U, the gap in r²SCAN+rVV10 of a compound with moments on an open d shell can be several times too narrow.", "r²SCAN+rVV10 can choose the wrong magnetic order, or give one to a crystal that really has none."], "values": {"electron_mass_mₑ": 1.1, "electron_masses_by_direction_mₑ": {"at 2° from a": 0.76, "along b": 0.94, "at 2° from the normal to the ab plane": 2.4}, "electron_density_of_states_mass_mₑ": 2.2, "effective_density_of_conduction_states_at_300_K_per_cm3": 8e+19, "distance_to_the_next_conduction_band_of_its_spin_eV": 0.0, "hole_mass_mₑ": 5.7, "hole_masses_by_direction_mₑ": {"along b": 3.1, "along a": 5.4, "normal to the ab plane": "over 50"}, "hole_density_of_states_mass_mₑ": 7.5, "effective_density_of_valence_states_at_300_K_per_cm3": 5.1e+20, "distance_to_the_next_valence_band_of_its_spin_eV": 0.04}, "structure": {"cell": {"a": 6.459, "b": 11.199, "c": 7.702, "beta": 105.88}, "sites": [["K", "4g", 0, 0.1642, 0], ["Mn", "2c", 0, 0, 0.5], ["Zr", "4h", 0, 0.3333, 0.5], ["S", "4i", 0.276, 0, 0.3071], ["S", "8j", 0.2324, 0.1689, 0.6929]], "relaxed_in": "r²SCAN+rVV10", "starting_structure": "a calculated one from the Alexandria database"}, "ground_state": {"method": "r²SCAN+rVV10", "program": "dft", "energy_above_hull_meV_per_atom": 0, "magnetic_order": "antiferromagnetic"}, "notes_on_the_results": {"notes": ["Holes: 3.06 mₑ along b, 5.37 along a and 100 normal to the ab plane, with a harmonic mean of 5.73. Their density-of-states mass, with all bands and valleys, is 7.46 mₑ. At the edge's own wavevector, the next band of its spin lies 0.14 eV lower. Among the states within 0.1 eV of the edge, that vertical distance falls to about 0.04 eV.", "The magnetic cell is twice as large as the crystal's primitive cell. That folds the bands, so the next band can be the same one, brought from another wavevector."]}, "run_times": {"this_property": ["r²SCAN+rVV10 single point with band energies, 5 runs (22 atoms, 90 k-points, spin-polarised): from 45 s (bands at 61 k-points) to 1.9 min (bands at 320 k-points) on 16 vCPUs (Intel Xeon), summing to 7.4 min.", "BoltzTraP2, band interpolation and Boltzmann transport (22 atoms, 12 bands, 595 irreducible k-points): 11 s on 4 vCPUs (AMD EPYC).", "Together these used 2.0 vCPU-hours."]}}